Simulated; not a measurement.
{"series": "A free film of rock salt (Fm-3m) MgO with (100) faces, at its crystal's own lattice, bare", "what_changes": "the thickness", "about": "These values are gathered from the members' own records, and the series may have further members that aren't given here. A pair of members is compared in the methods that have both. The methods disagree on it if two put it in opposite orders, each by more than any stated margin, and it's otherwise too close to tell if one is within that margin. Signs are counted likewise. A percentage is null where the mean size is within the margin. Agreement between methods doesn't show that they're right.", "quantities": [{"quantity": "the mean surface energy of its two faces, in J/m²", "methods_and_checks": ["Single points, in VASP unless another code is named, on r²SCAN+rVV10 structures that the learned potential PET-MAD searched, at 0 K with static nuclei. One-shot HSE06 is HSE06's energy and levels on r²SCAN+rVV10's orbitals, without self-consistency. r²SCAN+rVV10's bare surface energies, as means over Wulff shapes, against 17 measured on oxides, nearly all by calorimetry on powders: 28% off on average (our mark is 25%), and 7 are too large in size; the changes between them are 79% off (mark 50%), and 37 of 49 go the right way. This missed our marks. The measurements disagree too: monoclinic ZrO2 has 3.45 J/m² by its heat of solution (Radha et al., 2009), and 1.93 by that of adsorbing water (Drazin and Castro, 2015). r²SCAN+rVV10's shifts of the outer atoms, against 18 from diffraction on TiO2, Al2O3, MgO and ZnO: 64% off on average (our mark is 40%), and 12 are too large in size; 16 of 18 have the right sign. This missed our marks. A search with twice the effort, from another seed, found a lower form, by over 0.02 J/m², in 0 of 40 bare films that keep their phase. The largest gain was 0.00 J/m², or 0% of their mean surface energy. The records give the forms so found, but a film with no such start may have missed as much."], "members": [{"member": "4 layers", "r²SCAN+rVV10": 1.279, "r²SCAN": 1.096, "PBEsol": 0.999, "LDA": 1.196, "one-shot HSE06": 0.98, "HSE06": 0.977, "PBEsol in Quantum ESPRESSO": 0.985}, {"member": "5 layers", "r²SCAN+rVV10": 1.282, "r²SCAN": 1.097, "PBEsol": 0.998, "LDA": 1.197, "one-shot HSE06": 0.979, "HSE06": 0.976}, {"member": "6 layers", "r²SCAN+rVV10": 1.283, "r²SCAN": 1.097, "PBEsol": 0.999, "LDA": 1.196, "one-shot HSE06": 0.98, "HSE06": 0.977}, {"member": "8 layers", "r²SCAN+rVV10": 1.284, "r²SCAN": 1.097, "PBEsol": 1.001, "LDA": 1.194, "one-shot HSE06": 0.98}, {"member": "9 layers", "r²SCAN+rVV10": 1.284, "r²SCAN": 1.097, "PBEsol": 0.998, "LDA": 1.195, "one-shot HSE06": 0.979}, {"member": "12 layers", "r²SCAN+rVV10": 1.283, "r²SCAN": 1.096, "PBEsol": 1.0, "LDA": 1.194, "one-shot HSE06": 0.98}], "agreement": {"margin": 0.02, "all methods": {"on_each_member's_sign": {"agree": 6, "disagree": 0}, "on_each_pair's_order": {"agree": 0, "disagree": 0, "too_close_to_tell": 15}}, "r²SCAN against r²SCAN+rVV10": {"on_each_member's_sign": {"agree": 6, "disagree": 0}, "on_each_pair's_order": {"agree": 0, "disagree": 0, "too_close_to_tell": 15}, "mean_difference": -0.186, "mean_absolute_difference_as_percent_of_the_mean_size": 14.5, "mean_absolute_difference_in_changes_between_members_as_percent_of_their_mean_size": null}, "PBEsol against r²SCAN+rVV10": {"on_each_member's_sign": {"agree": 6, "disagree": 0}, "on_each_pair's_order": {"agree": 0, "disagree": 0, "too_close_to_tell": 15}, "mean_difference": -0.283, "mean_absolute_difference_as_percent_of_the_mean_size": 22.1, "mean_absolute_difference_in_changes_between_members_as_percent_of_their_mean_size": null}, "LDA against r²SCAN+rVV10": {"on_each_member's_sign": {"agree": 6, "disagree": 0}, "on_each_pair's_order": {"agree": 0, "disagree": 0, "too_close_to_tell": 15}, "mean_difference": -0.0872, "mean_absolute_difference_as_percent_of_the_mean_size": 6.8, "mean_absolute_difference_in_changes_between_members_as_percent_of_their_mean_size": null}, "one-shot HSE06 against r²SCAN+rVV10": {"on_each_member's_sign": {"agree": 6, "disagree": 0}, "on_each_pair's_order": {"agree": 0, "disagree": 0, "too_close_to_tell": 15}, "mean_difference": -0.303, "mean_absolute_difference_as_percent_of_the_mean_size": 23.6, "mean_absolute_difference_in_changes_between_members_as_percent_of_their_mean_size": null}, "HSE06 against r²SCAN+rVV10": {"on_each_member's_sign": {"agree": 3, "disagree": 0}, "on_each_pair's_order": {"agree": 0, "disagree": 0, "too_close_to_tell": 3}, "mean_difference": -0.305, "mean_absolute_difference_as_percent_of_the_mean_size": 23.8, "mean_absolute_difference_in_changes_between_members_as_percent_of_their_mean_size": null}}}, {"quantity": "the film's energy over the compound's usual crystal, in meV per cation", "methods_and_checks": ["Single points, in VASP unless another code is named, on r²SCAN+rVV10 structures that the learned potential PET-MAD searched, at 0 K with static nuclei. One-shot HSE06 is HSE06's energy and levels on r²SCAN+rVV10's orbitals, without self-consistency. r²SCAN+rVV10's bare surface energies, as means over Wulff shapes, against 17 measured on oxides, nearly all by calorimetry on powders: 28% off on average (our mark is 25%), and 7 are too large in size; the changes between them are 79% off (mark 50%), and 37 of 49 go the right way. This missed our marks. The measurements disagree too: monoclinic ZrO2 has 3.45 J/m² by its heat of solution (Radha et al., 2009), and 1.93 by that of adsorbing water (Drazin and Castro, 2015). r²SCAN+rVV10's shifts of the outer atoms, against 18 from diffraction on TiO2, Al2O3, MgO and ZnO: 64% off on average (our mark is 40%), and 12 are too large in size; 16 of 18 have the right sign. This missed our marks. A search with twice the effort, from another seed, found a lower form, by over 0.02 J/m², in 0 of 40 bare films that keep their phase. The largest gain was 0.00 J/m², or 0% of their mean surface energy. The records give the forms so found, but a film with no such start may have missed as much."], "members": [{"member": "4 layers", "r²SCAN+rVV10": 349.8, "r²SCAN": 299.8, "PBEsol": 273.3, "LDA": 327.2, "one-shot HSE06": 268.0, "HSE06": 267.1}, {"member": "5 layers", "r²SCAN+rVV10": 280.5, "r²SCAN": 240.0, "PBEsol": 218.5, "LDA": 262.0, "one-shot HSE06": 214.3, "HSE06": 213.6}, {"member": "6 layers", "r²SCAN+rVV10": 233.9, "r²SCAN": 200.0, "PBEsol": 182.2, "LDA": 218.0, "one-shot HSE06": 178.7, "HSE06": 178.1}, {"member": "8 layers", "r²SCAN+rVV10": 175.6, "r²SCAN": 150.0, "PBEsol": 136.8, "LDA": 163.2, "one-shot HSE06": 134.1}, {"member": "9 layers", "r²SCAN+rVV10": 156.1, "r²SCAN": 133.3, "PBEsol": 121.4, "LDA": 145.3, "one-shot HSE06": 119.0}, {"member": "12 layers", "r²SCAN+rVV10": 117.0, "r²SCAN": 99.9, "PBEsol": 91.2, "LDA": 108.9, "one-shot HSE06": 89.3}], "agreement": {"margin": 3.0, "all methods": {"on_each_member's_sign": {"agree": 6, "disagree": 0}, "on_each_pair's_order": {"agree": 15, "disagree": 0}}, "r²SCAN against r²SCAN+rVV10": {"on_each_member's_sign": {"agree": 6, "disagree": 0}, "on_each_pair's_order": {"agree": 15, "disagree": 0}, "mean_difference": -31.6, "mean_absolute_difference_as_percent_of_the_mean_size": 14.5, "mean_absolute_difference_in_changes_between_members_as_percent_of_their_mean_size": 14.2}, "PBEsol against r²SCAN+rVV10": {"on_each_member's_sign": {"agree": 6, "disagree": 0}, "on_each_pair's_order": {"agree": 15, "disagree": 0}, "mean_difference": -48.2, "mean_absolute_difference_as_percent_of_the_mean_size": 22.1, "mean_absolute_difference_in_changes_between_members_as_percent_of_their_mean_size": 21.8}, "LDA against r²SCAN+rVV10": {"on_each_member's_sign": {"agree": 6, "disagree": 0}, "on_each_pair's_order": {"agree": 15, "disagree": 0}, "mean_difference": -14.7, "mean_absolute_difference_as_percent_of_the_mean_size": 6.7, "mean_absolute_difference_in_changes_between_members_as_percent_of_their_mean_size": 6.2}, "one-shot HSE06 against r²SCAN+rVV10": {"on_each_member's_sign": {"agree": 6, "disagree": 0}, "on_each_pair's_order": {"agree": 15, "disagree": 0}, "mean_difference": -51.6, "mean_absolute_difference_as_percent_of_the_mean_size": 23.6, "mean_absolute_difference_in_changes_between_members_as_percent_of_their_mean_size": 23.3}, "HSE06 against r²SCAN+rVV10": {"on_each_member's_sign": {"agree": 3, "disagree": 0}, "on_each_pair's_order": {"agree": 3, "disagree": 0}, "mean_difference": -68.5, "mean_absolute_difference_as_percent_of_the_mean_size": 23.8, "mean_absolute_difference_in_changes_between_members_as_percent_of_their_mean_size": 23.2}}}, {"quantity": "the film's gap, in eV", "methods_and_checks": ["Single points, in VASP unless another code is named, on r²SCAN+rVV10 structures that the learned potential PET-MAD searched, at 0 K with static nuclei. One-shot HSE06 is HSE06's energy and levels on r²SCAN+rVV10's orbitals, without self-consistency. The crystals' ionisation energies in HSE06, one-shot or self-consistent, against 9 from photoemission on oxides and GaN: 7% off on average (our mark is 10%), and 3 are too large in size; the changes between them are 71% off (mark 50%), and 24 of 27 go the right way. This missed our marks. A search with twice the effort, from another seed, found a lower form, by over 0.02 J/m², in 0 of 40 bare films that keep their phase. The largest gain was 0.00 J/m², or 0% of their mean surface energy. The records give the forms so found, but a film with no such start may have missed as much. One-shot gaps are wider than self-consistent ones by 10% in TiO2, 32% in CeO2, and within 5% of them in our other compounds that had both."], "members": [{"member": "4 layers", "r²SCAN+rVV10": 4.18, "one-shot HSE06": 5.02, "HSE06": 4.96}, {"member": "5 layers", "r²SCAN+rVV10": 4.22, "one-shot HSE06": 5.06, "HSE06": 4.99}, {"member": "6 layers", "r²SCAN+rVV10": 4.25, "one-shot HSE06": 5.08, "HSE06": 5.01}, {"member": "8 layers", "r²SCAN+rVV10": 4.27, "one-shot HSE06": 5.1}, {"member": "9 layers", "r²SCAN+rVV10": 4.27, "one-shot HSE06": 5.11}, {"member": "12 layers", "r²SCAN+rVV10": 4.26, "one-shot HSE06": 5.09}], "agreement": {"margin": 0.05, "all methods": {"on_each_member's_sign": {"agree": 6, "disagree": 0}, "on_each_pair's_order": {"agree": 3, "disagree": 0, "too_close_to_tell": 12}}, "one-shot HSE06 against r²SCAN+rVV10": {"on_each_member's_sign": {"agree": 6, "disagree": 0}, "on_each_pair's_order": {"agree": 4, "disagree": 0, "too_close_to_tell": 11}, "mean_difference": 0.835, "mean_absolute_difference_as_percent_of_the_mean_size": 19.7, "mean_absolute_difference_in_changes_between_members_as_percent_of_their_mean_size": null}, "HSE06 against r²SCAN+rVV10": {"on_each_member's_sign": {"agree": 3, "disagree": 0}, "on_each_pair's_order": {"agree": 0, "disagree": 0, "too_close_to_tell": 3}, "mean_difference": 0.77, "mean_absolute_difference_as_percent_of_the_mean_size": 18.3, "mean_absolute_difference_in_changes_between_members_as_percent_of_their_mean_size": null}}}, {"quantity": "the crystal's ionisation energy through the film's faces, as their mean, in eV", "methods_and_checks": ["Single points, in VASP unless another code is named, on r²SCAN+rVV10 structures that the learned potential PET-MAD searched, at 0 K with static nuclei. One-shot HSE06 is HSE06's energy and levels on r²SCAN+rVV10's orbitals, without self-consistency. The crystals' ionisation energies in HSE06, one-shot or self-consistent, against 9 from photoemission on oxides and GaN: 7% off on average (our mark is 10%), and 3 are too large in size; the changes between them are 71% off (mark 50%), and 24 of 27 go the right way. This missed our marks. A search with twice the effort, from another seed, found a lower form, by over 0.02 J/m², in 0 of 40 bare films that keep their phase. The largest gain was 0.00 J/m², or 0% of their mean surface energy. The records give the forms so found, but a film with no such start may have missed as much. One-shot gaps are wider than self-consistent ones by 10% in TiO2, 32% in CeO2, and within 5% of them in our other compounds that had both."], "members": [{"member": "4 layers", "r²SCAN+rVV10": 5.46, "one-shot HSE06": 6.24, "HSE06": 6.06}, {"member": "5 layers", "r²SCAN+rVV10": 5.46, "one-shot HSE06": 6.24, "HSE06": 6.07}, {"member": "6 layers", "r²SCAN+rVV10": 5.46, "one-shot HSE06": 6.24, "HSE06": 6.07}, {"member": "8 layers", "r²SCAN+rVV10": 5.46, "one-shot HSE06": 6.24}, {"member": "9 layers", "r²SCAN+rVV10": 5.47, "one-shot HSE06": 6.25}, {"member": "12 layers", "r²SCAN+rVV10": 5.44, "one-shot HSE06": 6.22}], "agreement": {"margin": 0.05, "all methods": {"on_each_member's_sign": {"agree": 6, "disagree": 0}, "on_each_pair's_order": {"agree": 0, "disagree": 0, "too_close_to_tell": 15}}, "one-shot HSE06 against r²SCAN+rVV10": {"on_each_member's_sign": {"agree": 6, "disagree": 0}, "on_each_pair's_order": {"agree": 0, "disagree": 0, "too_close_to_tell": 15}, "mean_difference": 0.78, "mean_absolute_difference_as_percent_of_the_mean_size": 14.3, "mean_absolute_difference_in_changes_between_members_as_percent_of_their_mean_size": null}, "HSE06 against r²SCAN+rVV10": {"on_each_member's_sign": {"agree": 3, "disagree": 0}, "on_each_pair's_order": {"agree": 0, "disagree": 0, "too_close_to_tell": 3}, "mean_difference": 0.607, "mean_absolute_difference_as_percent_of_the_mean_size": 11.1, "mean_absolute_difference_in_changes_between_members_as_percent_of_their_mean_size": null}}}, {"quantity": "the mean surface stress, in N/m", "methods_and_checks": ["Single points, in VASP unless another code is named, on r²SCAN+rVV10 structures that the learned potential PET-MAD searched, at 0 K with static nuclei. One-shot HSE06 is HSE06's energy and levels on r²SCAN+rVV10's orbitals, without self-consistency. It hasn't been checked against measurements. A search with twice the effort, from another seed, found a lower form, by over 0.02 J/m², in 0 of 40 bare films that keep their phase. The largest gain was 0.00 J/m², or 0% of their mean surface energy. The records give the forms so found, but a film with no such start may have missed as much."], "members": [{"member": "4 layers", "r²SCAN+rVV10": 3.51}, {"member": "5 layers", "r²SCAN+rVV10": 3.54}, {"member": "6 layers", "r²SCAN+rVV10": 3.5}, {"member": "8 layers", "r²SCAN+rVV10": 3.45}, {"member": "9 layers", "r²SCAN+rVV10": 3.51}, {"member": "12 layers", "r²SCAN+rVV10": 3.45}]}]}